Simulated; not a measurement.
{"formula": "Na2PbF4", "space_group": "Fd-3m", "property": "electric field gradients and quadrupole couplings", "method": {"name": "r²SCAN", "program": "dft", "known_error": "These runs use's own PAW data, which differ from the ground state's."}, "notes": ["The gradients are for atoms at rest. Vzz is the tensor's principal value of largest size. A coupling is the size of eQVzz/h, for the isotope's tabulated quadrupole moment Q (Stone, IAEA, INDC(NDS)-0833, 2021).", "Spin–orbit coupling is left out, which can move the gradients at and beside Pb. In our tests it moved some heavy elements' by next to nothing, and Bi's in Bi₂Se₃ by over half.", "The remaining notes are on the crystal's structure and ground state.", "Without spin–orbit coupling, the gap in r²SCAN of a halide of Tl or Pb is typically about 10% too narrow.", "With spin–orbit coupling a gap in r²SCAN is usually too narrow, so it needn't be nearer the real one than the gap without."], "values": {"sites": {"Na": {"Vzz_1e21_V_per_m2": -0.55, "asymmetry": 0.0, "Vzz_axis": "along ⟨111⟩", "isotope": "23Na", "quadrupole_coupling_size_MHz": 1.4, "highest_NQR_line_MHz": 0.698}, "Pb": {"Vzz_1e21_V_per_m2": 0.0}, "F": {"Vzz_1e21_V_per_m2": 2.67, "asymmetry": 0.0}}}, "structure": {"origin_choice": 2, "cell": {"a": 9.67}, "sites": [["Na", "16c", 0, 0, 0], ["Pb", "8b", 0.375, 0.375, 0.375], ["F", "32e", 0.2374, 0.2374, 0.2374]], "relaxed_in": "r²SCAN", "starting_structure": "a calculated one from the Alexandria database"}, "ground_state": {"method": "r²SCAN", "program": "dft", "energy_above_hull_meV_per_atom": 78, "magnetic_order": "none"}, "notes_on_the_results": {"notes": ["Among the atoms of Na, Vzz lies along 4 different directions.", "The remaining notes are on the crystal's structure and ground state.", "The crystal's relaxation began in space group I4_1/amd with 14 atoms in the primitive cell, and ended within 0.03 Å of the higher symmetry of space group Fd-3m."]}, "run_times": {"this_property": ["r²SCAN single point with electric field gradients (14 atoms, 192 k-points): 7 s on 4 vCPUs (Intel Xeon)."]}}